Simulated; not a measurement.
{"property": "XPS core-level shifts at a defect", "host": "wurtzite GaN", "formula": "GaN", "space_group": "P6_3mc", "defect": "Ca on a site of Ga next to P on a site of N", "symbol": "Ca_Ga–P_N(+1)", "charge": 1, "series": ["Core-level shifts of Ca in wurtzite GaN", "Core-level shifts of P in wurtzite GaN", "Core-level shifts of the host's atoms around a guest on a site of Ga next to P on a site of N in wurtzite GaN"], "method": "Every value is calculated by DFT, and not measured, in the plane-wave PAW program VASP 6.6.1. The cell has 156 sites, on a lattice from r²SCAN in our DFT code, with one mean-value k-point, a cutoff of 410 eV, a finer grid for the density than usual and the PAW files Ca_sv, Ga_d_GW, N and P_GW. The start is the lowest state of this charge in an earlier search of many sites, shapes and spins, in r²SCAN and HSE06. Its relaxation is in the meta-GGA r²SCAN, as a closed shell. That state's bonds, charges and core levels are used to choose at most three atoms, within 5.5 Å of the defect. On that structure, r²SCAN, the screened hybrid HSE06 and the GGA PBEsol give each one's binding energy as the difference of two total energies (ΔSCF), without and with a whole core hole. Its electron leaves the cell, the valence electrons relax, and the atoms and the other core electrons are held. The hole has no spin, and there is no spin–orbit coupling. Such an energy holds a constant of the PAW file, so only its shift is given, from a reference in the same supercell. Our own code aligns each cell with the perfect one by its far atoms' core levels, and takes out the potential of a charged defect's images, as Kumagai and Oba's point charges (Phys. Rev. B 89, 195205) in the crystal's calculated static permittivity. Bader charges are from critic2, with the smooth valence density summed in the whole density's basins, so they can differ from all-electron ones. The warm-ups start from neutral atoms' density, which in a charged cell draws a harmless warning from VASP's mixer (BRMIX).", "definitions": "A positive shift is to a higher binding energy. It's that between two peaks of one sample, with one Fermi level, in the limit of few defects. A defect that moves the Fermi level also moves all the peaks together, which isn't counted. A charged defect's own potential is counted, with no screening by free carriers or by a nearby defect of the other sign. The initial-state part is from the Kohn–Sham core level in the ground state, and the screening part is the rest, which is negative where the electrons screen the hole better than at the reference. The final state is the one that an SCF with a closed shell reached, and there are no satellites, widths or intensities. Few atoms lie beside a dilute defect, so a shift doesn't show that its peak could be seen. A small v is a vacancy.", "lab_check": "This method missed its lab check, whose mark was a mean miss of 25%. On 36 shifts of a host's atom with one or two known bonds changed, r²SCAN's mean miss was 0.63 eV, or 56% of the measured shifts' mean size (59% in HSE06 and 52% in PBEsol). Of the 34 that were measured at 0.3 eV or more, it gave 33 the right sign and 1 almost no shift, but it gave the smaller shift of Si–H in silicon the wrong sign. All are lines of O, C, Si, Ge or As, so no metal's line was checked, and none was measured at a lone defect in a bulk crystal. They are of the same bond at a surface, at an interface or in a film, where its strain, screening and charge differ. Our shift was too large in 13 of the 14 where our defect was charged (mostly O–H), and too small in 15 of the 22 where it was neutral. On 6 shifts between two forms of a guest, mostly in heavily doped or implanted samples, r²SCAN's mean miss was 2.55 eV (89%), with every sign right. Most of that miss is from two shifts in SiO₂ between forms of opposite charge, which it made about 2.5 times too large.", "known_error": "In our tests in r²SCAN, a cell about twice as large moved 35 shifts at 16 charged defects by a mean 0.02 eV (1.5% of their mean size) and at most 0.08, and 12 shifts at 6 neutral ones by a mean 0.04 eV (6%) and at most 0.15, at a deep defect in silicon. A cutoff of 600 eV with harder PAW files for the light elements moved 20 shifts by a mean 0.01 eV (0.7%). Like atoms' core levels in the perfect cells differ by up to 0.04 eV, and mostly by under 0.01, so a shift of under 0.1 eV means little. Searching 61 defects again, with three times the random moves, found a lower state at 7 of their 183 stable charges (4%).", "notes": ["In our tests on a few gas molecules, the frozen core of this PAW file for P made P 2p shifts about 8% larger than all-electron ΔSCF's in PySCF."], "lines": [{"line": "Ca 2p", "atom": "Ca1", "which": "the defect's own Ca", "neighbours_in_r²SCAN": "3 N at 2.22 to 2.25 Å and 1 P at 2.64 Å", "Bader_charge_in_r²SCAN_e": 1.42, "against": "the line of Ca_Ga(-1) in the same crystal", "shift_eV": {"r²SCAN": 1.35, "HSE06": 1.4, "PBEsol": 1.28}, "agreement_between_methods": "The three methods agree on the sign. They span 0.12 eV, or 9% of their mean size.", "parts_in_r²SCAN_eV": {"initial_state": 1.54, "screening": -0.19}, "alignment_and_images_included_in_r²SCAN_eV": 0.7, "reference_sites_in_r²SCAN": [{"neighbours": "4 N at 2.22 to 2.24 Å", "Bader_charge_e": 1.43}]}, {"line": "P 2p", "atom": "P2", "which": "the defect's own P", "neighbours_in_r²SCAN": "1 N at 1.82 Å, 3 Ga at 2.16 to 2.28 Å and 1 Ca at 2.64 Å", "Bader_charge_in_r²SCAN_e": -0.24, "against": "the line of P_Ga(+2) in the same crystal", "shift_eV": {"r²SCAN": -4.19, "HSE06": -4.25, "PBEsol": -3.88}, "agreement_between_methods": "The three methods agree on the sign. They span 0.37 eV, or 9% of their mean size.", "parts_in_r²SCAN_eV": {"initial_state": -3.66, "screening": -0.53}, "alignment_and_images_included_in_r²SCAN_eV": -0.28, "reference_sites_in_r²SCAN": [{"neighbours": "4 N at 1.69 to 1.70 Å", "Bader_charge_e": 3.33}]}, {"line": "Ga 2p", "atom": "Ga4", "which": "the Ga whose bonds the defect changes most, or one of several such, which is on or near a site of its own, 2.2 Å from the nearest part of the defect", "neighbours_in_r²SCAN": "3 N at 1.86 to 2.09 Å and 1 P at 2.16 Å", "Bader_charge_in_r²SCAN_e": 1.38, "against": "the line of Ga in the perfect crystal", "shift_eV": {"r²SCAN": 0.94, "HSE06": 1.0, "PBEsol": 0.9}, "agreement_between_methods": "The three methods agree on the sign. They span 0.10 eV, or 11% of their mean size.", "parts_in_r²SCAN_eV": {"initial_state": 1.29, "screening": -0.35}, "alignment_and_images_included_in_r²SCAN_eV": 0.37, "reference_sites_in_r²SCAN": [{"neighbours": "4 N at 1.95 Å", "Bader_charge_e": 1.61}]}], "structure_in_r²SCAN": {"shape": "One Ca lies on a 4-fold site of Ga, with 3 N at 2.22 to 2.25 Å and 1 P at 2.64 Å. One P lies 0.92 Å from a 4-fold site of N, with 1 N at 1.82 Å, 3 Ga at 2.16 to 2.28 Å and 1 Ca at 2.64 Å. Those two atoms are 2.64 Å apart. Of the host's other atoms, these have drawn apart: Ga–N from 1.95 to 2.71 Å.", "largest_force_eV_per_Å": 0.03, "triplet_above_the_closed_shell_at_this_structure_and_k_point_eV": 2.45, "nearest_and_most_shifted_atoms": {"columns": "atom, x, y and z (Å from the defect's middle), Bader charge (e), and initial-state shift (eV; Ca 2p, Ga 2p, N 1s and P 2p) from its own site in the perfect crystal, or for one of the defect's own atoms from its reference", "rows": ["Ca1 -1.156 0.538 0.339 +1.42 +1.54", "P2 1.156 -0.538 -0.339 -0.24 -3.66", "N3 2.970 -0.457 -0.279 -1.68 +1.63", "Ga4 2.044 1.075 0.794 +1.38 +1.29", "N5 -3.074 -0.410 -0.242 -1.67 -0.73", "N6 -1.271 2.681 -0.229 -1.66 -0.64", "N7 -1.273 0.615 2.582 -1.66 -0.59", "Ga8 0.330 -2.421 0.600 +1.43 +0.73", "Ga9 0.339 -0.287 -2.452 +1.45 +0.72", "N10 1.914 -3.238 -0.171 -1.60 +0.20", "N11 1.930 0.707 -2.902 -1.60 +0.25", "Ga12 3.428 -2.243 0.500 +1.62 +0.57", "Ga13 3.433 -0.294 -2.227 +1.62 +0.56", "N14 -1.318 0.641 -2.732 -1.61 +0.62", "N15 0.297 -2.179 -2.848 -1.60 +0.29", "Ga16 -1.290 2.529 -2.124 +1.61 +0.16", "Ga17 5.240 0.766 0.570 +1.53 +1.35", "N18 5.060 0.633 2.447 -1.60 +0.69", "N19 5.056 2.497 -0.161 -1.60 +0.72"]}, "references": {"Ca_Ga(-1)": "One Ca lies on a 4-fold site of Ga, with 4 N at 2.22 to 2.24 Å.", "P_Ga(+2)": "One P lies on a 4-fold site of Ga, with 4 N at 1.69 to 1.70 Å."}, "primitive_cell_Å": ["3.1839 0.0000 0.0000", "-1.5920 2.7574 0.0000", "0.0000 0.0000 5.1846"], "supercell_matrix": [[3, -1, 1], [-2, -3, 2], [1, -2, -2]], "nearest_image_Å": 12.6}, "run_times": ["r²SCAN relaxation in VASP, with core levels and a triplet's single point, 3 runs (156 atoms): 953 to 2,130 s each on 16 vCPUs (AMD EPYC).", "r²SCAN relaxation of the perfect cell in VASP, with core levels (156 atoms): 701 s on 16 vCPUs (AMD EPYC).", "r²SCAN single point in VASP, and its Bader charges in critic2, 4 runs (156 atoms): 464 to 612 s each on 16 vCPUs (AMD EPYC).", "r²SCAN single points without a core hole and with each, in VASP, from a semilocal warm-up, 5 runs (156 atoms): 570 to 1,912 s each on 16 vCPUs (AMD EPYC).", "HSE06 single point without a core hole, in VASP, from a semilocal warm-up, 4 runs (156 atoms): 2,186 to 3,451 s each on 16 vCPUs (AMD EPYC, Intel Xeon).", "HSE06 single point with a core hole, in VASP, from a semilocal warm-up, 7 runs (156 atoms): 1,786 to 3,440 s each on 16 vCPUs (AMD EPYC, Intel Xeon).", "PBEsol single points without a core hole and with each, in VASP, from a semilocal warm-up, 5 runs (156 atoms): 424 to 1,069 s each on 16 vCPUs (AMD EPYC).", "PBEsol single point without a core hole, in VASP, from a semilocal warm-up (156 atoms): 181 s on 16 vCPUs (Intel Xeon)."]}